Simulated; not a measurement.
{"formula": "TlPd(SO4)2", "space_group": "P-1", "property": "Bader charges", "method": {"name": "r²SCAN, with Bader's analysis of the density", "program": "our DFT code", "known_error": "In our tests on over 100 crystals, our DFT code's and VASP's mean charges of an element differed by 0.01 e in the median, and by about 0.3 e at most, in perchlorates, where our DFT code's match a calculation with all the electrons."}, "notes": ["Sites are numbered by element in the order of the structure's list, and are given only where an element's atoms differ by 0.05 e or more.", "A Bader charge is not an oxidation state: in a salt it's usually smaller, and in an alloy it also counts how the atoms share the space.", "Our own script averages the atoms' charges, and gives any maximum of the density on a bond between two like atoms of a non-metal or metalloid to those atoms.", "The values leave out spin–orbit coupling.", "The remaining notes are on the crystal's structure and ground state.", "r²SCAN can choose the wrong magnetic order, or give one to a crystal that really has none."], "caution": "The crystal's structure or ground state is in some doubt; see the notes after the results.", "structure": {"cell": {"a": 4.715, "b": 4.839, "c": 8.842, "alpha": 76.32, "beta": 74.77, "gamma": 61.04}, "sites": [["Tl", "1a", 0, 0, 0], ["Pd", "1h", 0.5, 0.5, 0.5], ["S", "2i", 0.2221, 0.248, 0.2923], ["O", "2i", 0.0977, 0.4815, 0.647], ["O", "2i", 0.2097, 0.9418, 0.3427], ["O", "2i", 0.2849, 0.315, 0.1203], ["O", "2i", 0.4966, 0.2375, 0.3537]], "relaxed_in": "r²SCAN", "starting_structure": "a calculated one from the Alexandria database"}, "values": {"mean_charges_e": {"Tl": 0.89, "Pd": 1.48, "S": 4.04, "O": -1.31}, "charges_of_unlike_sites_e": {"O1": -1.25, "O2": -1.33, "O3": -1.38, "O4": -1.26}, "mean_basin_volumes_Å3": {"Tl": 30.2, "Pd": 12.4, "S": 3.6, "O": 14.6}}, "ground_state": {"method": "r²SCAN", "program": "our DFT code", "energy_above_hull_meV_per_atom": 17, "magnetic_order": "antiferromagnetic"}, "notes_on_the_results": {"notes": ["The remaining notes are on the crystal's structure and ground state.", "The crystal's relaxation began in space group R-3 with 12 atoms in the primitive cell, and didn't keep that symmetry.", "Without a U, the gap in r²SCAN of a compound with moments on an open d shell can be several times too narrow."]}, "run_times": {"this_property": ["Our DFT code, r²SCAN single point with Bader charges (24 atoms, 128 k-points, spin-polarised): 78 s on 16 vCPUs (Intel Xeon)."]}}